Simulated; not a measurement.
{"formula": "Sc2Te3", "space_group": "C2/c", "property": "effective masses", "method": {"name": "r²SCAN+rVV10 without spin–orbit coupling or phonons, as the bare bands' conductivity masses, averaged over each edge's carriers at 300 K", "program": "The DFT code and BoltzTraP2 26.3.1", "known_error": "In our tests against HSE06 with spin–orbit coupling, r²SCAN's mean masses were 8% off for the electrons of 12 semiconductors and 13% off for the holes of nine, which were mostly too light."}, "notes": ["A carrier's mass is the harmonic mean over directions.", "The distance to the next band is the least at one k-point, among the states within 0.1 eV of the edge.", "Spin–orbit coupling on its heavy atoms can change the masses markedly.", "Coordinates of k are in the reciprocal axes of the conventional cell.", "The remaining notes are on the crystal's structure and ground state.", "With spin–orbit coupling a gap in r²SCAN+rVV10 is usually too narrow, so it needn't be nearer the real one than the gap without."], "caution": "The crystal's structure or ground state is in some doubt; see the notes after the results.", "values": {"electron_mass_mₑ": 0.36, "electron_masses_by_direction_mₑ": {"at 2° from [101]": 0.24, "along b": 0.27, "along [10−1]": 1.7}, "electron_density_of_states_mass_mₑ": 0.52, "effective_density_of_conduction_states_at_300_K_per_cm3": 9.3e+18, "conduction_bottom_at": "zone-boundary point k = (0, 1, 0)", "distance_to_the_next_conduction_band_eV": 0.84, "hole_mass_mₑ": 0.25, "hole_masses_by_direction_mₑ": {"at 6° from c": 0.16, "along b": 0.3, "at 6° from the normal to the bc plane": 0.38}, "hole_density_of_states_mass_mₑ": 0.26, "effective_density_of_valence_states_at_300_K_per_cm3": 3.2e+18, "valence_top_at": "Γ", "distance_to_the_next_valence_band_eV": 0.01}, "structure": {"cell": {"a": 7.188, "b": 12.359, "c": 7.095, "beta": 109.49}, "sites": [["Sc", "4e", 0, 0.25, 0.25], ["Sc", "4e", 0, 0.5861, 0.25], ["Te", "4c", 0.25, 0.25, 0], ["Te", "8f", 0.2468, 0.4162, 0.5005]], "relaxed_in": "r²SCAN+rVV10", "starting_structure": "a calculated one from the Alexandria database"}, "ground_state": {"method": "r²SCAN+rVV10", "program": "dft", "energy_above_hull_meV_per_atom": 40, "magnetic_order": "none"}, "notes_on_the_results": {"notes": ["The remaining notes are on the crystal's structure and ground state.", "The crystal lies 40 meV per atom above another structure of this formula, a measured one (COD 9008008) in space group Fddd.", "In r²SCAN+rVV10, a gap as narrow as this crystal's is often half the real one, or less."]}, "run_times": {"this_property": ["r²SCAN+rVV10 single point with band energies, 6 runs (10 atoms, 100 k-points): from 9 s (bands at 63 k-points) to 21 s (bands at 320 k-points) on 16 vCPUs (AMD EPYC), summing to 90 s.", "BoltzTraP2, band interpolation and Boltzmann transport (10 atoms, 5 bands, 697 irreducible k-points): 31 s on 4 vCPUs (AMD EPYC).", "Together these used 26 vCPU-minutes."]}}